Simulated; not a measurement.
{"formula": "Ti2Pd3Al", "space_group": "P2/m", "property": "orbital make-up of the electronic states", "method": {"name": "r²SCAN, with Löwdin's projections of the states", "program": "our DFT code", "known_error": "In our tests on 61 crystals, our DFT code and VASP agreed within 0.05 eV on a centre and 1 point on a share nine times in ten, but another choice of orbitals often changes a share by 10 to 60% of itself, and typically moves a centre by 0.1 eV, or by 0.3 for an early metal's d and 0.7 for a metal's p."}, "notes": ["Our DFT code projects the states on free atoms' orbitals, made orthogonal by Löwdin's method, and our own script averages over energy, so counts and shares are approximate.", "A shell's centre is the mean energy of the middle 80% of its filled states, over all its element's atoms, and its marks are the means around their 10% and 90% points. Its count includes its share of the bonds, so a formally empty shell has one too.", "Energies are from the Fermi level, and states are counted down to −12 eV, or −17 for Ti 3d and Al 3p. A shell may have gaps between its marks, so its centre is a mean and needn't be a level. Weight in a distant band can pull a mark far out, and the centre too.", "Densities of states are of both spins, and are converged to about 5%, except beside narrow peaks and in dips. Those at the Fermi level are averaged over about 0.1 eV, so beside a steep edge they take in its tail.", "The rest of the states lies in shells that aren't named, such as most elements' outer s, or in no orbital, as between the atoms. Most metals' empty p shells aren't projected on, so their neighbours' counts and shares take in part of that weight.", "The remaining notes are on the crystal's structure and ground state.", "r²SCAN can give a metal moments that are too large, or that the real one lacks, and can choose the wrong order."], "values": {"filled_shells": {"Ti 3d": {"electrons_per_atom": 2.8, "centre_eV": -1.89, "lower_mark_eV": -4.8, "upper_mark_eV": -0.3}, "Pd 4d": {"electrons_per_atom": 9.3, "centre_eV": -3.95, "lower_mark_eV": -5.3, "upper_mark_eV": -2.4}, "Al 3p": {"electrons_per_atom": 2.4, "centre_eV": -3.71, "lower_mark_eV": -6.7, "upper_mark_eV": -0.7}}, "states_at_the_fermi_level_per_eV_per_atom": 0.5, "mean_states_per_eV_per_atom_in_ranges_from_the_fermi_level": {"−1.5 to 0 eV": 0.64, "−0.3 to 0 eV": 0.53, "0 to 0.3 eV": 0.61, "0 to 1.5 eV": 0.85}, "shares_at_the_fermi_level_percent": {"Ti 3d": 57, "Pd 4d": 21, "Al 3p": 8, "the rest": 13}, "states_at_the_fermi_level_per_eV_per_atom_of_its_element": {"Ti 3d": 0.86, "Pd 4d": 0.21, "Al 3p": 0.25}}, "structure": {"cell": {"a": 4.602, "b": 2.879, "c": 7.184, "beta": 107.9}, "sites": [["Ti", "2m", 0.1193, 0, 0.3521], ["Pd", "1b", 0, 0.5, 0], ["Pd", "2n", 0.4122, 0.5, 0.692], ["Al", "1d", 0.5, 0, 0]], "relaxed_in": "r²SCAN", "starting_structure": "a calculated one from the Alexandria database"}, "ground_state": {"method": "r²SCAN", "program": "our DFT code", "energy_above_hull_meV_per_atom": 22, "magnetic_order": "ferromagnetic", "kind_of_order_is_decided_in_this_method": false}, "notes_on_the_results": {"notes": ["Within 1.5 eV of the Fermi level the density of states, per eV and atom and averaged over about 0.1 eV, is highest (1.13) at the upper end of that range. Within 1.5 eV of the Fermi level it is lowest (0.45) at the lower end of that range.", "The remaining notes are on the crystal's structure and ground state.", "The crystal's relaxation began in space group Cmmm with 6 atoms in the primitive cell, and didn't keep that symmetry."]}, "run_times": {"this_property": ["Our DFT code, r²SCAN single point with density of states (12 atoms, 320 k-points, 1,960-point k-mesh for the density of states, spin-polarised): 3.9 min on 16 vCPUs (Intel Xeon)."]}}